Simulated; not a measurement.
{"formula": "KAlSiO4", "space_group": "P31c", "property": "piezoelectric response", "method": {"name": "r²SCAN, from the Berry phases and stresses of strained cells, the Born charges and the vibrations at Γ, at 0 K", "program": "dft", "known_error": "In our tests of r²SCAN on three crystals like wurtzite, d₃₃ was 2 to 20% from the measured one, and a soft crystal's coefficients, or those whose electrons' and atoms' parts largely cancel, can be much further off."}, "notes": ["The coefficients are the independent ones of one domain, in Voigt's notation, with x along a and y in the plane of a and b. e is for a held strain, and d for a free crystal. Both change sign in the inverted crystal.", "The remaining notes are on the crystal's structure and ground state.", "The gap in r²SCAN is typically 20 to 30% too narrow, by our tests."], "caution": "Some of these results are doubtful; see the notes after them.", "values": {"largest_longitudinal_e_C_per_m2": null, "largest_longitudinal_d_pC_per_N": null, "largest_shear_d_pC_per_N": null, "size_of_hydrostatic_d_pC_per_N": null, "largest_longitudinal_g_mV_m_per_N": null, "largest_thickness_coupling_k2_percent": null, "largest_shear_thickness_coupling_k2_percent": null, "largest_clamped_film_e31f_C_per_m2": null, "largest_harvesting_figure_GPa": null, "e_C_per_m2": null, "d_pC_per_N": null}, "structure": {"cell": {"a": 5.147, "c": 8.774}, "sites": [["K", "2a", 0, 0, 0], ["Al", "2b", "1/3", "2/3", 0.1929], ["Si", "2b", "1/3", "2/3", 0.8107], ["O", "2b", "1/3", "2/3", 0.9951], ["O", "6c", 0.0149, 0.3909, 0.7526]], "relaxed_in": "r²SCAN", "starting_structure": "a measured one from the Crystallography Open Database"}, "ground_state": {"method": "r²SCAN", "program": "dft", "energy_above_hull_meV_per_atom": 0, "magnetic_order": "none"}, "notes_on_the_results": {"notes": ["No reliable coefficients were found. With the atoms free, the lowest eigenvalue of the elastic constants, which counts a shear's constant twice, is −26.4 GPa. That rests on the vibration at 18 cm⁻¹, a small error in which would change it greatly, so the calculation can't tell whether the crystal is mechanically stable. The lowest eigenvalue belongs to the strain ε₆, with x along a and y in the plane of a and b. What the strained cells gave in r²SCAN follows. Those numbers are for a cell that is held in this shape, and don't count as results. Elastic constants, with the atoms free and no field: C₁₁ = 55.3, C₁₂ = 81.5, C₁₃ = 32.9, C₃₃ = 205, C₄₄ = 36.6 and C₁₅ = 2.2 GPa. Piezoelectric stress coefficients, with x along a and y in the plane of a and b: e₁₁ = −0.53, e₁₅ = 0.02, e₃₁ = 0.00 and e₃₃ = −0.40 C/m².", "The lowest vibration at Γ, at 18 cm⁻¹, is too near zero to tell whether the crystal would distort."]}, "run_times": {"this_property": ["r²SCAN DFPT Γ-point phonons, permittivity and Born charges with their ground state (14 atoms, 48 k-points, further k-points of its own for the field's response): 20 s on 16 vCPUs (AMD EPYC).", "r²SCAN single point with Berry-phase polarisation, 5 runs (14 atoms, 75 k-points): 8 to 14 s each on 4 vCPUs (AMD EPYC), summing to 59 s.", "Together these used 9.3 vCPU-minutes."]}}